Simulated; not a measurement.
{"formula": "HfRu4Sn3", "space_group": "I4/mmm", "property": "Bader charges", "method": {"name": "r²SCAN, with Bader's analysis of the density", "program": "our DFT code", "known_error": "In our tests on over 100 crystals, our DFT code's and VASP's mean charges of an element differed by 0.01 e in the median, and by about 0.3 e at most, in perchlorates, where our DFT code's match a calculation with all the electrons."}, "notes": ["Sites are numbered by element in the order of the structure's list, and are given only where an element's atoms differ by 0.05 e or more.", "A Bader charge is not an oxidation state: in a salt it's usually smaller, and in an alloy it also counts how the atoms share the space.", "Our own script averages the atoms' charges, and gives any maximum of the density on a bond between two like atoms of a non-metal or metalloid to those atoms.", "Electrons between the atoms, as in an electride, count as an atom's unless the density has a maximum there.", "The values leave out spin–orbit coupling."], "values": {"mean_charges_e": {"Hf": 1.65, "Ru": -0.84, "Sn": 0.56}, "charges_of_unlike_sites_e": {"Sn1": 0.47, "Sn2": 0.61}, "mean_basin_volumes_Å3": {"Hf": 12.4, "Ru": 18.0, "Sn": 15.6}}, "structure": {"cell": {"a": 4.528, "c": 12.805}, "sites": [["Hf", "2a", 0, 0, 0], ["Ru", "8g", 0, 0.5, 0.1265], ["Sn", "2b", 0, 0, 0.5], ["Sn", "4e", 0, 0, 0.2484]], "relaxed_in": "r²SCAN", "starting_structure": "a calculated one from the Alexandria database"}, "ground_state": {"method": "r²SCAN", "program": "our DFT code", "energy_above_hull_meV_per_atom": 41, "magnetic_order": "none"}, "run_times": {"this_property": ["Our DFT code, r²SCAN single point with Bader charges (8 atoms, 800 k-points): 27 s on 4 vCPUs (AMD EPYC)."]}}